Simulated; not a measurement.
{"formula": "Li2Ni3AsO8", "space_group": "R-3", "property": "band gap", "method": {"name": "HSE06, without phonons or spin–orbit coupling", "program": "dft", "known_error": "In our tests on 44 magnetic insulators of 3d metals, HSE06 missed the measured gap, mostly an edge of absorption, by 0.7 eV on average, and was usually too wide."}, "notes": ["The least direct gap is taken within one spin.", "HSE06's band edges were sought on its k-mesh, at points where the ground state's bands lie at or near their edges, and where its own levels pointed to a narrower gap. So a place that symmetry doesn't fix is usually taken from those bands, and is only rough.", "Coordinates of k are in the reciprocal axes of the conventional cell.", "The remaining notes are on the crystal's structure and ground state.", "r²SCAN+U can choose the wrong magnetic order, or give one to a crystal that really has none."], "caution": "The crystal's structure or ground state is in some doubt; see the notes after the results.", "structure": {"cell": {"a": 5.736, "c": 14.099}, "sites": [["Li", "6c", 0, 0, 0.368], ["Ni", "9d", 0.5, 0, 0.5], ["As", "3a", 0, 0, 0], ["O", "6c", 0, 0, 0.23], ["O", "18f", 0.0385, 0.492, 0.7454]], "relaxed_in": "r²SCAN+U (U = 2.4 eV on Ni)", "starting_structure": "a calculated one, made by putting other elements into a structure from the Materials Project or the Crystallography Open Database and relaxing it with the learned potential PET-OMat"}, "values": {"band_gap_eV": 2.34, "gap_type": "indirect", "valence_top_at": "Γ", "conduction_bottom_at": "near k = (0.61, −0.42, 0.38)", "least_direct_gap_eV": 2.6, "least_direct_gap_at": "near k = (0.4, −0.33, 0.03)", "sizes_of_the_largest_moments_within_atomic_spheres_μB": {"Ni": 0.87}}, "ground_state": {"method": "r²SCAN+U", "program": "dft", "energy_above_hull_meV_per_atom": 23, "band_gap_eV": 0.78, "magnetic_order": "ferromagnetic", "kind_of_order_is_decided_in_this_method": false}, "notes_on_the_results": {"notes": ["Both edges belong to the majority spin.", "The remaining notes are on the crystal's structure and ground state.", "The magnetic order is undecided, since the lowest states are too close to rank with confidence."]}, "run_times": {"this_property": ["HSE06 single point with band energies (14 atoms, 4×4×4 k-mesh, bands at 3 k-points, spin-polarised): 64 s on 16 vCPUs (Intel Xeon)."]}}